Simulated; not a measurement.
{"material": "amorphous Si₀.₈Ta₀.₂O₁.₅₃N₀.₃₈ on GaSb", "family": "amorphous insulators on silicon, germanium and other cubic channels", "design": {"channel": "GaSb", "host": "Si", "guest": "Ta", "share": 0.2, "nitrogen": 0.2}, "what": "one cell of amorphous Si₀.₈Ta₀.₂O₁.₅₃N₀.₃₈", "formula": "Ta8N16O60Si32", "method": "Quenched from the melt with the learned potential PET-MAD, which also gave the vibrations, and relaxed with its cell in r²SCAN (our DFT code). The gap with vibrations is from one snapshot, so its difference from the gap at rest is noisy. A gap is at Γ. It passes over one filled level for every 20 anions, and up to as many empty ones that are spread over fewer than ten atoms. The optical permittivity is from r²SCAN in VASP.", "check_against_measurements": {"summary": "This method failed its check, against internal photoemission from one group on 12 channels and photoemission from seven groups on silicon. Between channels, a change in the insulator's conduction edge over the channel's valence edge was 0.68 eV off (root mean square), where 0.5 was allowed and predicting no change gives 0.70. A change of insulator was 0.69 eV off for electrons, against 0.64, and 0.87 for holes, against 0.92. Without silica, both were about twice as far off as predicting no change. Against internal photoemission, the conduction edges of insulators other than silica lay 0.5 eV too low on silicon, on average, and 0.5 eV too high on germanium. Barriers for holes were 0.7 eV too high on average, and Al₂O₃'s and HfO₂'s on silicon 0.9 to 2.3 eV too high. Nine of the alloy channels weren't compared, SiGe among them. The channel's gap, which the barrier for electrons subtracts, is unchecked, as are the density, the permittivity and the bonds.", "properties": {}}, "caveats": ["By our own rule, a cell is partly crystallised if its cations' strongest Bragg peak is over half a perfect crystal's. Glassy ones have 0.15 to 0.4 of it, and some lie between.", "The hybrid's gaps of these glasses can miss those of real films by about 2 eV either way. Silica's is 9.9 eV against a measured 8.9 (Afanas'ev and Stesmans, 2000)."], "quench_ps": 13.8, "partly_crystallised": false, "density_g_cm3": 3.41, "optical_permittivity_zz": 2.7, "gap_ev": {"r2scan": 3.826, "hse06": 4.831, "dielectric_dependent_pbe0": 6.676, "dielectric_dependent_pbe0_with_vibrations": 6.085}, "cations": {"Si": {"anions_around": 4.0, "median_bond_angstrom": 1.633}, "Ta": {"anions_around": 5.125, "median_bond_angstrom": 1.949}}, "largest_force_left_ev_angstrom": 0.042, "structure_from_learned_potential": {"lattice_angstrom": [[11.989, 0.0, 0.0], [0.0, 11.989, 0.0], [0.0, 0.0, 11.989]], "sites_fractional": [["N", 0.5118, 0.1134, 0.1771], ["O", 0.491, 0.1791, 0.9112], ["N", 0.5494, 0.6723, 0.6271], ["O", 0.4745, 0.8642, 0.1331], ["N", 0.8933, 0.2969, 0.1408], ["O", 0.7051, 0.1742, 0.1021], ["O", 0.9368, 0.6251, 0.7378], ["Ta", 0.2753, 0.6086, 0.7478], ["O", 0.8195, 0.3551, 0.3466], ["O", 0.6223, 0.9243, 0.2942], ["O", 0.5474, 0.4471, 0.5802], ["N", 0.3488, 0.7667, 0.7497], ["O", 0.5652, 0.3447, 0.1242], ["N", 0.3038, 0.0092, 0.1522], ["Si", 0.3922, 0.855, 0.8555], ["O", 0.057, 0.8539, 0.413], ["Si", 0.5243, 0.5127, 0.9015], ["Si", 0.0584, 0.0107, 0.7349], ["O", 0.7266, 0.3249, 0.961], ["O", 0.9597, 0.103, 0.7081], ["O", 0.028, 0.9527, 0.8522], ["Ta", 0.3399, 0.1749, 0.4709], ["Ta", 0.2354, 0.2814, 0.1684], ["Si", 0.8583, 0.4052, 0.2255], ["Si", 0.8888, 0.0579, 0.3667], ["O", 0.6307, 0.2559, 0.3024], ["Si", 0.3386, 0.885, 0.107], ["O", 0.3017, 0.8462, 0.4055], ["O", 0.599, 0.2822, 0.7075], ["Si", 0.8673, 0.9666, 0.1404], ["Si", 0.9355, 0.8846, 0.9249], ["Si", 0.0192, 0.6597, 0.8387], ["O", 0.7413, 0.9364, 0.109], ["O", 0.954, 0.7555, 0.9032], ["O", 0.6436, 0.5002, 0.8254], ["O", 0.9049, 0.0944, 0.1126], ["Si", 0.5874, 0.8284, 0.381], ["O", 0.1218, 0.4708, 0.4255], ["N", 0.5364, 0.8091, 0.8411], ["O", 0.1815, 0.4207, 0.2245], ["Ta", 0.9423, 0.2388, 0.7855], ["O", 0.8783, 0.957, 0.2753], ["Si", 0.8998, 0.6525, 0.6115], ["N", 0.2338, 0.492, 0.8574], ["N", 0.1126, 0.1993, 0.1432], ["Si", 0.4844, 0.7072, 0.7526], ["O", 0.9684, 0.4828, 0.2536], ["O", 0.8105, 0.9174, 0.8871], ["N", 0.7098, 0.8325, 0.676], ["Si", 0.3776, 0.0905, 0.234], ["Si", 0.0972, 0.4995, 0.2949], ["Si", 0.811, 0.2375, 0.036], ["Si", 0.1895, 0.3568, 0.8625], ["O", 0.9731, 0.572, 0.5324], ["N", 0.8912, 0.2032, 0.9225], ["O", 0.4573, 0.5743, 0.4296], ["O", 0.6882, 0.2936, 0.511], ["Si", 0.5704, 0.314, 0.5752], ["N", 0.294, 0.2639, 0.8284], ["O", 0.0659, 0.9279, 0.6286], ["Si", 0.2096, 0.2071, 0.724], ["Si", 0.7327, 0.2599, 0.3891], ["O", 0.9767, 0.1471, 0.313], ["O", 0.2189, 0.5921, 0.0612], ["O", 0.5698, 0.5274, 0.2473], ["O", 0.1747, 0.078, 0.7442], ["Si", 0.6763, 0.7293, 0.5882], ["Si", 0.1063, 0.5502, 0.5343], ["O", 0.3431, 0.2827, 0.046], ["O", 0.5751, 0.99, 0.9761], ["O", 0.754, 0.4673, 0.1614], ["O", 0.8285, 0.3461, 0.7401], ["O", 0.5021, 0.879, 0.4759], ["Ta", 0.6908, 0.3552, 0.8122], ["O", 0.2418, 0.224, 0.5925], ["Si", 0.4802, 0.6095, 0.3024], ["O", 0.1582, 0.5248, 0.6517], ["Ta", 0.1744, 0.7614, 0.3764], ["N", 0.1461, 0.6358, 0.2723], ["O", 0.329, 0.8426, 0.9761], ["Ta", 0.5881, 0.9704, 0.1391], ["O", 0.5248, 0.7351, 0.3062], ["O", 0.0327, 0.5639, 0.9359], ["O", 0.9179, 0.9964, 0.4835], ["O", 0.1416, 0.6937, 0.7959], ["O", 0.4817, 0.3835, 0.9009], ["Si", 0.9866, 0.8896, 0.5269], ["O", 0.5748, 0.5378, 0.0267], ["N", 0.0969, 0.2927, 0.773], ["Si", 0.4003, 0.2765, 0.9228], ["O", 0.924, 0.78, 0.5695], ["Si", 0.4805, 0.5627, 0.5622], ["O", 0.264, 0.7855, 0.1759], ["O", 0.7808, 0.1334, 0.3931], ["O", 0.6064, 0.0408, 0.7752], ["O", 0.141, 0.38, 0.9938], ["O", 0.4109, 0.0383, 0.36], ["Si", 0.1539, 0.517, 0.9717], ["Si", 0.6186, 0.4693, 0.1367], ["Si", 0.5128, 0.054, 0.8737], ["Si", 0.253, 0.6493, 0.1766], ["O", 0.7694, 0.6287, 0.5945], ["Si", 0.9812, 0.1872, 0.1809], ["O", 0.1664, 0.673, 0.499], ["N", 0.4652, 0.2417, 0.5164], ["O", 0.6809, 0.7681, 0.4565], ["O", 0.3677, 0.6004, 0.2269], ["O", 0.3991, 0.9907, 0.8365], ["O", 0.3586, 0.5616, 0.6178], ["Ta", 0.6726, 0.8979, 0.8066], ["Si", 0.3869, 0.9411, 0.4526], ["O", 0.3338, 0.0254, 0.5425], ["N", 0.3142, 0.2092, 0.297], ["Si", 0.5999, 0.2245, 0.1752], ["N", 0.4399, 0.5935, 0.8283], ["O", 0.9492, 0.8959, 0.0601]]}, "structure_after_r2scan": {"lattice_angstrom": [[12.03, -0.189, -0.059], [-0.189, 12.42, -0.039], [-0.059, -0.039, 11.51]], "sites_fractional": [["N", 0.5204, 0.1225, 0.18], ["O", 0.4694, 0.1678, 0.8879], ["N", 0.5466, 0.6587, 0.6236], ["O", 0.4903, 0.8255, 0.1104], ["N", 0.898, 0.3038, 0.132], ["O", 0.7003, 0.1959, 0.0692], ["O", 0.9388, 0.6633, 0.7396], ["Ta", 0.2747, 0.6016, 0.7492], ["O", 0.8389, 0.3621, 0.3551], ["O", 0.5992, 0.9144, 0.2932], ["O", 0.5319, 0.4368, 0.5985], ["N", 0.3518, 0.7497, 0.7423], ["O", 0.5763, 0.349, 0.1577], ["N", 0.369, 0.9798, 0.1583], ["Si", 0.3912, 0.8435, 0.8463], ["O", 0.064, 0.8459, 0.4107], ["Si", 0.5298, 0.4972, 0.8927], ["Si", 0.047, 0.0107, 0.7436], ["O", 0.736, 0.3706, 0.9673], ["O", 0.9546, 0.0987, 0.7012], ["O", 0.0075, 0.9585, 0.8645], ["Ta", 0.3402, 0.166, 0.4799], ["Ta", 0.238, 0.2785, 0.1725], ["Si", 0.8694, 0.408, 0.2257], ["Si", 0.8982, 0.082, 0.3791], ["O", 0.6844, 0.2213, 0.2943], ["Si", 0.359, 0.8558, 0.1041], ["O", 0.3, 0.8583, 0.4114], ["O", 0.6203, 0.2817, 0.7149], ["Si", 0.8461, 0.9916, 0.1427], ["Si", 0.9261, 0.878, 0.9405], ["Si", 0.0248, 0.6701, 0.8489], ["O", 0.7181, 0.9731, 0.1087], ["O", 0.9785, 0.7612, 0.9338], ["O", 0.6457, 0.4896, 0.8094], ["O", 0.9042, 0.1038, 0.0969], ["Si", 0.569, 0.8225, 0.3853], ["O", 0.1143, 0.4749, 0.4377], ["N", 0.533, 0.8014, 0.8404], ["O", 0.1882, 0.4103, 0.2392], ["Ta", 0.9349, 0.2424, 0.7516], ["O", 0.8498, 0.9953, 0.2839], ["Si", 0.8976, 0.6754, 0.6068], ["N", 0.2312, 0.4853, 0.8587], ["N", 0.1153, 0.1996, 0.1329], ["Si", 0.4856, 0.6949, 0.7543], ["O", 0.9814, 0.4841, 0.2456], ["O", 0.801, 0.8865, 0.8909], ["N", 0.6973, 0.8286, 0.6704], ["Si", 0.395, 0.0896, 0.2401], ["Si", 0.106, 0.4961, 0.2994], ["Si", 0.805, 0.268, 0.0212], ["Si", 0.1824, 0.3564, 0.8618], ["O", 0.9738, 0.6006, 0.5267], ["N", 0.8549, 0.2334, 0.886], ["O", 0.4618, 0.5466, 0.4231], ["O", 0.6779, 0.3137, 0.5019], ["Si", 0.5691, 0.3141, 0.5835], ["N", 0.2824, 0.2664, 0.8281], ["O", 0.0649, 0.9233, 0.6402], ["Si", 0.1978, 0.2021, 0.7271], ["Si", 0.7552, 0.2673, 0.4022], ["O", 0.9792, 0.1638, 0.3066], ["O", 0.2064, 0.5902, 0.0596], ["O", 0.586, 0.5506, 0.2416], ["O", 0.1626, 0.0795, 0.7604], ["Si", 0.6697, 0.7227, 0.5833], ["Si", 0.1011, 0.5648, 0.5382], ["O", 0.3446, 0.2743, 0.0486], ["O", 0.5536, 0.9902, 0.9689], ["O", 0.7648, 0.4709, 0.1704], ["O", 0.8456, 0.36, 0.6951], ["O", 0.4998, 0.8795, 0.4913], ["Ta", 0.725, 0.3643, 0.8012], ["O", 0.2289, 0.2113, 0.5902], ["Si", 0.4803, 0.6032, 0.2993], ["O", 0.1429, 0.5326, 0.6618], ["Ta", 0.1832, 0.761, 0.3767], ["N", 0.1591, 0.6268, 0.2804], ["O", 0.3235, 0.8314, 0.9692], ["Ta", 0.5612, 0.9661, 0.137], ["O", 0.489, 0.731, 0.3233], ["O", 0.0231, 0.5595, 0.9276], ["O", 0.9517, 0.0072, 0.4773], ["O", 0.1525, 0.6897, 0.8137], ["O", 0.4767, 0.375, 0.8988], ["Si", 0.9942, 0.894, 0.5227], ["O", 0.584, 0.5229, 0.0215], ["N", 0.0881, 0.2894, 0.7684], ["Si", 0.3964, 0.2703, 0.9171], ["O", 0.9095, 0.7981, 0.5573], ["Si", 0.4745, 0.5483, 0.5635], ["O", 0.2753, 0.7715, 0.182], ["O", 0.8193, 0.1625, 0.4514], ["O", 0.5985, 0.0305, 0.7623], ["O", 0.1262, 0.3811, 0.9935], ["O", 0.4184, 0.0435, 0.3762], ["Si", 0.1422, 0.5133, 0.9673], ["Si", 0.6304, 0.4709, 0.1414], ["Si", 0.4994, 0.0468, 0.8567], ["Si", 0.2584, 0.6385, 0.1767], ["O", 0.7699, 0.6364, 0.5921], ["Si", 0.9811, 0.1946, 0.1673], ["O", 0.1767, 0.6783, 0.5067], ["N", 0.4634, 0.2354, 0.5325], ["O", 0.6685, 0.7601, 0.4468], ["O", 0.3734, 0.5835, 0.2116], ["O", 0.3908, 0.9727, 0.8174], ["O", 0.3488, 0.5513, 0.6117], ["Ta", 0.6634, 0.894, 0.8037], ["Si", 0.3901, 0.945, 0.468], ["O", 0.3366, 0.0247, 0.5612], ["N", 0.3132, 0.1923, 0.2961], ["Si", 0.6153, 0.2246, 0.1739], ["N", 0.4435, 0.5829, 0.8299], ["O", 0.9219, 0.903, 0.0796]]}, "run_times": ["r²SCAN and HSE06 on the channel's crystal in our DFT code (8 atoms): 64 s on 16 vCPUs (AMD EPYC).", "melt, quench and vibrations of the glass with PET-MAD, 6 runs (116 atoms): 1,273 to 3,053 s each on 4 vCPUs (AMD EPYC, Intel Xeon).", "r²SCAN relaxation of the glass in our DFT code, 6 runs (116 atoms): 181 to 275 s each on 16 vCPUs (AMD EPYC, Intel Xeon).", "levels of the glass in our DFT code, once with HSE06 and twice with dielectric-dependent PBE0, 6 runs (116 atoms): 162 to 408 s each on 16 vCPUs (AMD EPYC, Intel Xeon).", "melt and quench of the insulator on the channel with PET-MAD, 10 runs (273 atoms): 1,223 to 1,454 s each on 16 vCPUs (AMD EPYC).", "r²SCAN relaxation of the stack in our DFT code, 10 runs (273 atoms): 373 to 966 s each on 16 vCPUs (AMD EPYC, Intel Xeon)."]}